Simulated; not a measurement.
{"what": "The least recoil energy that knocks HfBr off a surface, as in sputtering and in the ion step of plasma atomic layer etching", "surface": "amorphous HfO₂ with 6.7 OH per nm², then modified (OH replaced by Br: 2 in the cell, or 1.7 per nm²)", "kick": "It's given to the group HfBr, led by its Hf, along the outward normal. All its atoms get the same velocity, whereas a real collision usually hits one. Of a recoil of the Hf alone, only 69% would be the motion of the group as a whole, so its threshold could be quite different.", "series": "Other records change the material, its ending, the modifier, its coverage, the kicked atoms or the angle.", "method": "Born–Oppenheimer molecular dynamics in plane-wave PAW DFT, with r²SCAN in VASP, a cutoff of 400 eV and no dipole correction. It has Γ alone, Gaussian smearing of 0.08 eV, whose free energy it follows, and the PAW files Br, H, Hf_pv and O.", "search": "The kicked atoms are given one common velocity, and the rest start still, at 0 K. Velocity Verlet moves them on VASP's forces, with no thermostat and a time step that keeps each move under about 0.1 Å. As bonds stretch, the electrons are solved again from spin-polarised starts, and a lower state is taken. A trial near the threshold then goes back to about where that state became the lower. The energy that it still gains is added to the outward motion of the kicked atoms and their ligands. A trial ends once the leading atom has turned back, or has come clear, with whatever it carries, by 2.5 Å more than the covalent radii's sum and at least 4 Å, or by 0.8 Å less once it's over the whole slab and pulled by under 0.2 eV/Å. One that does neither in 1.6 ps or 700 steps, or that nears the slab's next image, counts as not leaving. One that is clear counts as leaving if it has energy to spare. That is its kinetic energy along the normal, less the binding that remains and the numerical drift of the total energy, of which a hot molecule, or one with atoms that weren't kicked, is charged only its rise's share. The binding comes from the slab and the fragment calculated apart, each neutral and as it stands. Kicks are tried until one that takes it off and one that doesn't lie within 6%. That assumes that a stronger kick never does less, which can fail where the atom runs into others or can take them with it. Where that seemed likely, a weaker kick was tried too.", "limits": "This is one site and one direction, and counts only the first flight. What leaves is taken to be neutral, and the electrons stay in their lowest state that was found. Their total spin is free to change, which a real flight may be too quick for, and would then cost more. There are no vibrations, which would spread the threshold, and no spin–orbit coupling, which would lower it for a heavy open-shell atom. It isn't the ion energy at which sputtering begins, since an ion passes on only part of its energy, and that has to be turned outwards.", "check_against_measurements": "Three thresholds in r²SCAN were checked against electron-beam damage. A threshold's largest part is the energy to free an atom, which was checked by 24 elements' cohesive energies, without zero-point or spin–orbit terms. In r²SCAN those are a mean of 0.36 eV (6%) off, and the differences between elements 0.51 eV (25%), of which 94% have the right sign. The three thresholds meet the marks that were set beforehand, and those differences miss theirs, of 20%. Neither check has a surface of this sort, so it's unchecked.", "slab": "Hf₂₈Br₂H₁₂O₆₁, over 119 Å². The slab was cut from a glass that the learned potential PET-MAD-S 1.6 quenched from the melt, and that r²SCAN+rVV10 relaxed to zero stress. Its lower part is held, and carries three split water molecules. That potential placed the water, and annealed the slab, and r²SCAN+rVV10 then chose among several forms. Of the surface before its modification: This is one patch of 1.2 nm² of one glass, whose sites differ from each other and from other patches'. The modified layer is the lowest, in r²SCAN+rVV10 in our DFT code, of those that learned potentials proposed after 4,927 trial structures. A plasma leaves a layer that is less ordered, and often thicker. Its lattice is r²SCAN+rVV10's, from our DFT code. Its free atoms were relaxed in r²SCAN in VASP, to a largest force of 0.03 eV/Å.", "threshold_in_r²SCAN": {"eV": 16.2, "between_eV": [15.59, 16.45], "found": "where the spare energy vanishes, by interpolation", "the_Hf_leaves_just_above_it_as": "HfBrO(OH)₂"}, "the_kicked_atoms": {"about": "In r²SCAN, before the kick. Bonds are judged by distance, up to 1.25 times the covalent radii's sum, but none is counted between a compound's cations, and only one for an H on a non-metal. Bader's charges scatter by about 0.1 e between like atoms.", "kicked_mass_Da": 258.4, "depth_of_the_Hf_under_the_highest_atom_Å": 2.58, "bonds_to_the_rest_Å": {"Hf–O": [1.94, 2.0, 2.09, 2.23, 2.44]}, "bonds_within_the_group_Å": {"Hf–Br": [2.61]}, "Bader_charges_e": {"the_kicked_Hf": 2.56, "the_whole_group": 1.88, "mean_of_the_atoms_that_hold_it": {"O": -1.32}}, "the_slab's_gap_on_these_k_points_eV": 4.17}, "frozen_removal_energy": {"about": "The energy to take the kicked atoms far away with every atom frozen, theirs and the slab's, as single points on the r²SCAN structure. The slab and the free atoms are each neutral, and each the lowest that a few starting spins led to. The other methods start from r²SCAN's electronic states, and only rVV10 has long-range dispersion. Nothing relaxes, so it's more than a desorption energy.", "eV": {"r²SCAN": 20.12, "r²SCAN+rVV10": 20.45, "PBEsol": 20.1, "RPBE": 18.0, "HSE06": 19.97}, "the_methods": "agree that it costs energy", "spread_eV": 2.46, "spread_%_of_r²SCAN's": 12.2, "moments_in_r²SCAN_μB": {"free HfBr": 1, "the slab that is left": 3.0}}, "trials_in_r²SCAN": [{"kick_eV": 14.78, "outcome": "HfBrO(OH)₂ comes clear, but would fall back", "after_fs": 378, "steps_calculated": 261, "highest_rise_of_the_group's_centre_Å": 4.34, "binding_that_remains_eV": 1.13, "spare_eV": -0.98, "gained_by_changes_of_spin_state_eV": 0.01, "drift_of_the_total_energy_%_of_the_kick": 4.0}, {"kick_eV": 15.59, "outcome": "HfBrO(OH)₂ comes clear, but would fall back", "after_fs": 344, "steps_calculated": 240, "highest_rise_of_the_group's_centre_Å": 4.7, "binding_that_remains_eV": 1.28, "spare_eV": -0.64, "gained_by_changes_of_spin_state_eV": 0.04, "drift_of_the_total_energy_%_of_the_kick": 3.4}, {"kick_eV": 16.45, "outcome": "HfBrO(OH)₂ leaves", "after_fs": 326, "steps_calculated": 218, "highest_rise_of_the_group's_centre_Å": 5.03, "kinetic_energy_along_the_normal_eV": 1.33, "binding_that_remains_eV": 0.98, "spare_eV": 0.23, "gained_by_changes_of_spin_state_eV": 0.03, "drift_of_the_total_energy_%_of_the_kick": 3.0}, {"kick_eV": 17.35, "outcome": "HfBrO(OH)₂ leaves", "after_fs": 297, "steps_calculated": 212, "highest_rise_of_the_group's_centre_Å": 5.14, "kinetic_energy_along_the_normal_eV": 2.06, "binding_that_remains_eV": 1.46, "spare_eV": 0.47, "gained_by_changes_of_spin_state_eV": 0.03, "drift_of_the_total_energy_%_of_the_kick": 3.0}, {"kick_eV": 18.3, "outcome": "HfBrO(OH)₂ leaves", "after_fs": 238, "steps_calculated": 173, "highest_rise_of_the_group's_centre_Å": 4.69, "kinetic_energy_along_the_normal_eV": 2.95, "binding_that_remains_eV": 1.61, "spare_eV": 1.2, "gained_by_changes_of_spin_state_eV": 0.04, "drift_of_the_total_energy_%_of_the_kick": 2.6}, {"kick_eV": 28.47, "outcome": "HfBrO(OH)₂ leaves", "after_fs": 148, "steps_calculated": 117, "highest_rise_of_the_group's_centre_Å": 4.76, "kinetic_energy_along_the_normal_eV": 11.97, "binding_that_remains_eV": 0.93, "spare_eV": 10.85, "gained_by_changes_of_spin_state_eV": 0.01, "drift_of_the_total_energy_%_of_the_kick": 1.5}], "the_slowest_flight_that_left": {"about": "In r²SCAN, after the kick of 16.45 eV. The rise, the kinetic energy and the pull are along the normal, for the centre of mass of the kicked atoms with any ligands that hung on them, less any that have broken away. Their moment is that within the PAW spheres, which hold only part of it.", "columns": ["fs", "rise_Å", "kinetic_energy_eV", "the_cell's_potential_energy_eV", "pull_back_eV_per_Å", "moment_μB"], "rows": [[14.8, 0.51, 14.7, 1.45, 5.67, 0.0], [31.3, 1.02, 11.28, 4.03, 7.36, 0.0], [50.8, 1.54, 7.48, 6.78, 6.81, 0.0], [73.3, 2.01, 5.08, 8.28, 3.58, 0.0], [101.78, 2.52, 3.61, 10.31, 1.39, 0.0], [133.28, 3.01, 2.76, 11.54, 2.0, 0.0], [172.28, 3.51, 1.57, 11.69, 2.38, 0.0], [223.28, 4.01, 1.12, 12.77, -1.01, 0.0], [271.28, 4.5, 1.65, 11.96, 0.66, 0.0], [323.1, 5.0, 0.99, 13.15, 1.94, 0.01]], "hardest_pull_eV_per_Å": 7.58, "at_a_rise_of_Å": 1.19, "as_HfBrO(OH)₂_comes_clear": {"angle_from_the_normal_deg": 12, "kinetic_energy_of_its_sideways_motion_eV": 0.06, "kinetic_energy_of_its_rotation_and_vibration_eV": 0.62, "kinetic_energy_of_the_slab_eV": 1.83, "largest_move_of_an_atom_of_the_slab_Å": 0.91}}, "tests_of_the_method": {"The frozen removal energy in r²SCAN on a shifted 2×2 mesh": {"eV": 20.12, "difference_eV": 0.0, "difference_%": 0.0}}, "structure": {"about": "In Å, with atoms counted from 0.", "cell": [[11.045, 0.0, 0.0], [-0.301, 10.819, 0.0], [0.0, 0.0, 27.5]], "symbols": ["O", "O", "O", "Hf", "Hf", "O", "O", "O", "Hf", "O", "Hf", "Hf", "O", "O", "O", "O", "O", "Hf", "O", "Hf", "Hf", "O", "O", "O", "O", "O", "O", "Hf", "O", "O", "Hf", "O", "Hf", "Hf", "O", "Hf", "O", "O", "O", "Hf", "O", "H", "H", "O", "H", "H", "O", "H", "H", "O", "Hf", "O", "O", "O", "O", "O", "Hf", "Hf", "O", "O", "Hf", "O", "O", "Hf", "O", "O", "O", "O", "Hf", "O", "Hf", "O", "Hf", "O", "O", "O", "O", "Hf", "O", "Hf", "O", "Hf", "Hf", "O", "O", "O", "O", "Hf", "O", "O", "O", "Hf", "O", "O", "H", "H", "H", "H", "Br", "H", "O", "H", "Br"], "positions": [[4.261, 1.958, 4.916], [9.528, 8.735, 4.066], [10.165, 4.413, 4.75], [1.026, 4.792, 4.981], [-0.088, 9.996, 4.558], [4.146, 7.474, 2.655], [6.901, 8.256, 4.61], [1.971, 3.436, 3.627], [3.057, 7.979, 4.209], [5.046, 4.194, 6.951], [2.333, 1.742, 4.914], [5.618, 2.347, 6.356], [9.872, 0.572, 5.287], [7.57, 2.533, 5.751], [1.544, 9.102, 3.87], [0.983, 5.385, 6.872], [2.018, 6.307, 4.3], [8.725, 8.243, 5.782], [9.403, 6.454, 6.39], [8.717, 4.309, 6.109], [5.617, 9.168, 6.042], [10.53, 9.066, 6.431], [4.279, 2.08, 8.061], [5.564, 0.263, 6.567], [1.72, 0.124, 5.932], [3.958, 7.954, 6.117], [6.887, 7.56, 6.973], [8.797, 1.012, 6.78], [7.66, 9.826, 6.836], [9.74, 2.813, 7.216], [-0.152, 6.857, 7.828], [7.726, 4.499, 7.956], [0.732, 10.249, 7.7], [0.517, 3.438, 7.92], [1.548, 3.061, 6.13], [6.206, 5.764, 7.69], [1.466, 8.172, 7.661], [6.846, 1.814, 8.203], [5.192, 9.052, 8.168], [3.387, 7.977, 8.179], [6.962, 5.309, 5.578], [6.879, 6.044, 4.958], [6.892, 8.544, 3.691], [1.034, 0.885, 3.479], [0.503, 1.544, 3.021], [2.618, 3.776, 3.006], [4.565, 9.685, 4.312], [4.377, 10.627, 4.22], [3.936, 6.808, 2.0], [4.162, 6.156, 8.343], [4.055, 3.955, 8.822], [9.369, 8.087, 8.801], [10.011, 0.168, 8.208], [10.323, 5.068, 8.644], [5.805, 4.389, 9.597], [2.758, 10.195, 8.559], [5.271, 0.355, 8.656], [7.326, 8.709, 8.784], [0.997, 1.498, 8.372], [3.816, 2.767, 10.584], [7.425, 3.19, 9.573], [-0.045, 3.128, 10.203], [0.411, 6.885, 9.99], [4.458, 5.073, 12.886], [6.738, 6.853, 9.404], [0.429, 9.849, 9.752], [4.425, 0.195, 10.483], [6.728, 10.443, 9.617], [10.724, 1.034, 9.965], [8.331, 4.685, 10.769], [10.321, 5.112, 10.627], [8.823, 1.765, 10.146], [2.299, 10.174, 10.635], [2.059, 4.071, 9.163], [6.441, 1.94, 10.919], [7.865, 8.526, 10.91], [2.954, 8.155, 10.264], [10.009, 8.541, 10.702], [6.043, 6.123, 12.51], [7.46, 6.5, 11.214], [5.553, 3.302, 13.008], [7.851, 0.412, 11.309], [4.729, 1.61, 11.949], [1.507, 1.191, 11.068], [9.487, 10.452, 11.246], [5.905, 10.947, 12.626], [0.922, 4.966, 11.796], [1.904, 3.234, 11.055], [9.489, 6.761, 11.646], [3.44, 5.291, 11.173], [0.926, 8.583, 12.002], [2.043, 6.713, 11.347], [3.022, 6.759, 13.159], [3.033, 3.091, 12.915], [6.525, 3.259, 13.104], [2.866, 7.002, 14.079], [5.591, 10.141, 13.052], [0.859, 8.797, 12.943], [8.786, 1.964, 13.366], [2.693, 3.039, 13.82], [3.048, 10.854, 12.647], [2.343, 11.122, 13.251], [4.084, 5.048, 15.468]], "held_atoms": [0, 1, 2, 3, 4, 5, 6, 7, 8, 9, 10, 11, 12, 13, 14, 15, 16, 17, 18, 19, 20, 21, 22, 23, 24, 25, 26, 27, 28, 29, 30, 31, 32, 33, 34, 35, 36, 37, 38, 39, 40, 41, 42, 43, 44, 45, 46, 47, 48], "kicked_atoms": [63, 102], "direction_of_the_kick": [0, 0, 1], "moves_of_over_0.2_Å_by_the_end_of_the_trial_at_16.45_eV": {"O 52": [-0.32, 0.0, 0.19], "Hf 57": [0.13, 0.14, -0.07], "O 58": [-0.21, -0.05, -0.11], "O 59": [0.22, 0.17, 0.12], "O 61": [0.15, 0.09, 0.11], "O 62": [0.18, -0.17, -0.19], "Hf 63": [0.58, -0.3, 5.1], "O 64": [0.28, -0.02, -0.1], "O 71": [0.05, 0.2, 0.07], "O 73": [0.08, -0.23, -0.16], "O 74": [0.11, 0.33, 0.3], "O 78": [-0.45, -0.39, 3.89], "O 80": [-0.22, -0.38, 4.79], "Hf 81": [0.02, 0.18, 0.14], "O 83": [0.1, 0.04, -0.24], "Hf 87": [0.21, 0.27, 0.08], "O 88": [0.05, 0.05, -0.22], "O 89": [-0.23, -0.08, -0.56], "Hf 91": [0.02, -0.13, -0.19], "O 92": [0.11, -2.28, 4.28], "O 93": [-0.25, -0.59, 0.01], "H 94": [-0.5, -0.66, 4.11], "H 95": [-0.58, -2.93, 3.54], "H 96": [0.39, 0.58, 0.59], "Br 98": [0.32, -0.49, 0.23], "H 99": [0.12, -0.41, 0.07], "Br 102": [0.71, 0.36, 4.88]}}, "run_times": ["r²SCAN relaxation in VASP (103 atoms): 715 s on 32 vCPUs (AMD EPYC).", "single point in VASP (r²SCAN), 10 runs (96 to 103 atoms): 88 to 2,141 s each on 32 vCPUs (AMD EPYC, Intel Xeon).", "single points of a free atom or molecule in VASP, in several spin states (r²SCAN), 7 runs (2 to 7 atoms): 153 to 616 s each on 16 vCPUs (AMD EPYC, Intel Xeon).", "a leg of a r²SCAN trajectory in VASP, 20 runs (103 atoms): 1,421 to 7,464 s each on 32 vCPUs (AMD EPYC, Intel Xeon).", "single points in VASP (r²SCAN, r²SCAN+rVV10, PBEsol, RPBE), 2 runs (101 to 103 atoms): 191 to 935 s each on 32 vCPUs (AMD EPYC).", "single points of a free atom or molecule in VASP, in several spin states (r²SCAN, r²SCAN+rVV10, PBEsol, RPBE) (2 atoms): 218 s on 16 vCPUs (AMD EPYC).", "r²SCAN single point in VASP, with Bader's charges by critic2 (103 atoms): 115 s on 32 vCPUs (Intel Xeon).", "single points in VASP (r²SCAN, HSE06), 2 runs (101 to 103 atoms): 800 to 3,492 s each on 32 vCPUs (AMD EPYC).", "single points of a free atom or molecule in VASP, in several spin states (r²SCAN, HSE06) (2 atoms): 231 s on 16 vCPUs (AMD EPYC)."]}